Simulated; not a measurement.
{"material": "amorphous Si₇₈Y₂₂ oxynitride with 33% N", "family": "silicate glasses and oxynitrides", "design": {"base": "Si", "second": "Y", "second_percent": 22, "third": null, "third_percent": 0, "fourth": null, "fourth_percent": 0, "nitrogen": 33}, "nominal_atomic_percent": {"N": 20.42, "O": 41.45, "Si": 29.74, "Y": 8.39}, "method": "One cell of this glass, which learned potentials quenched from the melt and DFT then relaxed. One cell's values scatter about the glass's. Springs kept the hot anions from pairing. So fast a quench leaves more disorder than a real glass has, and the composition may really crystallise or unmix. VASP then calculated the cells in r²SCAN+rVV10 at one k-point, without spin. A cell counts as relaxed if no force is over 0.15 eV/Å. A learned potential proposes how the ions follow a strain or a field, and directions in which it slides are pinned. That can leave one cell's modulus a fifth too high. The moduli are Voigt's averages, an upper bound. Neighbours are counted within 1.32 times the cation's usual distance to its three nearest anions, and their means are over the cations. The mean bond length averages each kind of bond's median. The formation energy is from the elements' crystals and molecules, whose runs had their own cutoff and k-meshes, with no correction. The electrons' responses are plain r²SCAN's. The spectrum is of independent electrons on a finer mesh, with the empty bands raised by HSE06's shift. Tauc's line is fitted where α is 30,000 to 200,000 per cm, and no gap is given where it ends well below the cells' lowest transitions. The index is at 633 nm, from ε∞ in a finite field, with that spectrum's dispersion.", "check_against_measurements": {"summary": "Against measurements on dense films and bulk glasses of oxides and oxynitrides, this method's mean error, and its root-mean-square error in a change, were: density 1% low and 5% (45 cases); Young's modulus 18% low and 21% (29 cases); index 1% high and 3% (34 cases); dielectric constant κ 3% low and 37% (76 cases); Tauc gap 13% low and 23% (31 cases, and 1 with no value). Over amorphous materials of all sorts, they were 1% high and 2% for 50 bond lengths, and 1% high and 13% for 53 coordination numbers. No formation energy or thermal conductivity was compared.", "properties": {"density": {"bar": "met", "least_change_taken_as_resolved": "12%"}, "Young's modulus": {"bar": "missed, with an error in a change of 21% (23% among films), against a bar of 11% and 64% for predicting no change", "least_change_taken_as_resolved": "26%"}, "refractive index": {"bar": "missed, with an error in a change of 4.1% among films, against a bar of 3.5% and 19% for predicting no change", "least_change_taken_as_resolved": "7%"}, "dielectric constant κ": {"bar": "missed, with an error in a change of 37% (45% among films), against a bar of 15% and 90% for predicting no change", "least_change_taken_as_resolved": "57%"}, "Tauc gap": {"bar": "missed, with an error in a change of 23%, against a bar of 9% and 39% for predicting no change", "least_change_taken_as_resolved": "26%"}, "mean bond length": {"bar": "missed, with an error in a change of 2.7% among films, against a bar of 2% and 22% for predicting no change", "least_change_taken_as_resolved": "4%"}, "mean coordination number": {"bar": "missed, with an error in a change of 13% (15% among films), against a bar of 10% and 69% for predicting no change", "least_change_taken_as_resolved": "17%"}}}, "atoms_in_the_cell": {"N": 20, "O": 42, "Si": 30, "Y": 8}, "density_g_per_cm3": 3.28, "youngs_modulus_gpa": 115.159, "mean_coordination": 4.474, "mean_bond_length_angstrom": 1.869, "formation_energy_ev_per_atom": -2.482, "static_dielectric_constant": 8.442, "refractive_index": 1.791, "tauc_gap_ev": 5.295, "bulk_modulus_gpa": 82.942, "shear_modulus_gpa": 45.388, "electronic_dielectric_constant": 3.137, "hse06_gap_between_levels_at_gamma_ev": 4.215, "failures": [], "structure_from_the_learned_potential": {"cubic_cell_side_angstrom": 10.847, "positions_angstrom": {"N": [[5.725, 2.198, 7.266], [5.674, 10.662, 0.864], [4.647, 5.188, 1.088], [1.218, 2.973, 3.572], [3.878, 9.971, 3.062], [6.677, 9.345, 3.267], [7.238, 4.097, 5.743], [0.268, 9.509, 10.426], [6.277, 0.746, 4.97], [3.242, 9.653, 10.364], [8.432, 6.307, 4.402], [7.368, 10.539, 7.401], [9.016, 7.446, 10.004], [10.572, 0.028, 6.956], [8.128, 4.694, 10.271], [1.132, 0.752, 9.442], [4.887, 7.817, 1.644], [1.891, 6.564, 3.164], [9.397, 8.619, 7.456], [5.379, 3.382, 9.904]], "O": [[1.788, 4.922, 8.003], [9.13, 0.093, 9.242], [1.532, 10.827, 3.974], [10.162, 4.831, 2.747], [10.316, 1.364, 0.556], [3.26, 2.784, 8.266], [2.291, 10.697, 7.013], [2.694, 3.822, 5.834], [9.623, 3.902, 7.233], [7.416, 1.965, 10.798], [4.64, 0.872, 9.33], [8.336, 6.343, 1.603], [3.822, 4.044, 3.558], [10.402, 4.767, 9.343], [6.542, 6.808, 10.58], [6.467, 4.708, 3.318], [1.624, 4.731, 10.719], [3.226, 2.729, 0.63], [8.884, 10.554, 4.331], [2.907, 6.657, 5.549], [7.326, 1.149, 2.6], [0.564, 7.847, 5.419], [8.49, 5.988, 7.834], [5.113, 9.165, 6.555], [1.359, 9.0, 2.15], [5.287, 9.31, 9.17], [0.326, 7.032, 0.823], [6.901, 7.881, 7.949], [3.658, 1.811, 4.554], [0.518, 5.274, 5.091], [5.742, 6.432, 5.048], [7.54, 3.494, 8.372], [4.125, 6.976, 9.934], [10.186, 7.525, 3.037], [0.79, 7.058, 9.205], [5.28, 4.916, 7.51], [3.05, 8.147, 7.967], [8.36, 1.791, 6.325], [9.743, 3.175, 4.724], [1.073, 2.311, 7.102], [1.984, 0.339, 1.237], [5.541, 2.562, 1.576]], "Si": [[10.397, 0.332, 10.208], [9.203, 6.168, 2.921], [6.865, 1.087, 6.5], [4.761, 10.495, 10.329], [5.076, 6.666, 0.444], [1.769, 10.424, 10.621], [1.037, 5.356, 9.402], [3.752, 8.401, 9.355], [6.338, 3.816, 7.171], [2.751, 3.137, 4.34], [8.475, 7.511, 8.349], [8.764, 3.342, 6.026], [8.021, 6.279, 0.039], [9.121, 10.309, 7.724], [2.19, 3.515, 7.313], [6.531, 1.288, 1.165], [5.305, 9.322, 2.28], [10.67, 7.837, 10.369], [4.728, 2.342, 8.705], [8.975, 4.628, 8.616], [7.078, 3.401, 10.039], [4.548, 3.612, 0.593], [7.288, 10.765, 3.801], [1.489, 6.588, 4.797], [6.988, 5.481, 4.62], [6.212, 9.327, 7.694], [0.859, 7.492, 2.283], [2.278, 10.25, 2.636], [1.129, 0.776, 7.701], [0.085, 4.142, 4.017]], "Y": [[10.68, 0.989, 4.789], [9.205, 8.332, 4.94], [5.659, 2.758, 3.79], [1.198, 2.869, 0.963], [4.251, 6.162, 3.168], [3.949, 10.644, 5.206], [4.575, 6.8, 6.82], [0.996, 8.705, 7.338]]}}, "structure_relaxed_by_dft": {"cubic_cell_side_angstrom": 10.826, "positions_angstrom": {"N": [[5.712, 2.188, 7.261], [5.68, 10.625, 0.865], [4.633, 5.172, 1.092], [1.219, 2.967, 3.568], [3.893, 9.936, 3.057], [6.703, 9.318, 3.255], [7.231, 4.094, 5.739], [0.26, 9.499, 10.408], [6.268, 0.74, 4.961], [3.232, 9.629, 10.355], [8.412, 6.302, 4.4], [7.345, 10.511, 7.394], [8.989, 7.436, 9.989], [10.556, 0.024, 6.965], [8.137, 4.672, 10.267], [1.131, 0.77, 9.436], [4.896, 7.796, 1.629], [1.872, 6.531, 3.149], [9.378, 8.606, 7.447], [5.367, 3.38, 9.883]], "O": [[1.786, 4.929, 7.97], [9.1, 0.115, 9.234], [1.551, 10.788, 3.984], [10.134, 4.825, 2.733], [10.288, 1.379, 0.567], [3.239, 2.779, 8.25], [2.295, 10.69, 6.998], [2.709, 3.834, 5.81], [9.627, 3.873, 7.224], [7.406, 1.956, 10.773], [4.618, 0.868, 9.321], [8.292, 6.352, 1.611], [3.823, 4.036, 3.524], [10.408, 4.704, 9.352], [6.521, 6.763, 10.527], [6.469, 4.69, 3.305], [1.669, 4.756, 10.696], [3.203, 2.704, 0.614], [8.88, 10.565, 4.332], [2.893, 6.672, 5.532], [7.303, 1.158, 2.599], [0.538, 7.84, 5.389], [8.506, 5.967, 7.82], [5.095, 9.136, 6.541], [1.372, 8.977, 2.132], [5.276, 9.282, 9.151], [0.323, 7.015, 0.814], [6.885, 7.843, 7.922], [3.656, 1.804, 4.546], [0.511, 5.262, 5.092], [5.717, 6.406, 5.046], [7.53, 3.499, 8.362], [4.106, 6.952, 9.906], [10.156, 7.522, 3.026], [0.771, 7.046, 9.178], [5.263, 4.902, 7.499], [3.021, 8.136, 7.951], [8.348, 1.783, 6.326], [9.718, 3.174, 4.706], [1.071, 2.309, 7.056], [1.989, 0.345, 1.252], [5.516, 2.549, 1.564]], "Si": [[10.37, 0.341, 10.196], [9.172, 6.161, 2.916], [6.849, 1.082, 6.493], [4.753, 10.468, 10.314], [5.065, 6.639, 0.433], [1.764, 10.413, 10.614], [1.047, 5.356, 9.378], [3.726, 8.38, 9.341], [6.326, 3.805, 7.16], [2.756, 3.133, 4.32], [8.462, 7.49, 8.33], [8.752, 3.332, 6.016], [8.006, 6.262, 0.041], [9.098, 10.295, 7.72], [2.185, 3.516, 7.281], [6.518, 1.281, 1.158], [5.32, 9.294, 2.274], [10.637, 7.833, 10.349], [4.711, 2.339, 8.688], [8.979, 4.602, 8.606], [7.064, 3.396, 10.027], [4.522, 3.601, 0.588], [7.286, 10.757, 3.796], [1.471, 6.583, 4.782], [6.975, 5.468, 4.614], [6.201, 9.293, 7.678], [0.849, 7.477, 2.275], [2.291, 10.223, 2.632], [1.13, 0.784, 7.698], [0.085, 4.137, 4.005]], "Y": [[10.694, 0.998, 4.802], [9.15, 8.343, 4.911], [5.656, 2.746, 3.771], [1.174, 2.893, 0.94], [4.231, 6.162, 3.166], [3.923, 10.612, 5.206], [4.547, 6.777, 6.819], [0.981, 8.694, 7.306]]}}, "run_times": ["melt and quench on the learned potential PET-MAD-S 1.6 (with VASP's single points, to correct its pressure), 6 runs (97 to 102 atoms): 9,374 to 9,666 s each on 4 vCPUs (AMD EPYC).", "r²SCAN+rVV10 relaxation in VASP, 6 runs (97 to 102 atoms): 239 to 724 s each on 16 vCPUs (AMD EPYC).", "r²SCAN response to a field in VASP, 4 runs (97 to 102 atoms): 1,056 to 2,301 s each on 16 vCPUs (AMD EPYC).", "r²SCAN+rVV10 force constants in VASP, 4 runs (97 to 102 atoms): 328 to 2,088 s each on 16 vCPUs (AMD EPYC, Intel Xeon).", "r²SCAN+rVV10 elastic constants in VASP, 6 runs (97 to 102 atoms): 596 to 1,551 s each on 16 vCPUs (AMD EPYC).", "HSE06 levels in VASP, 4 runs (97 to 102 atoms): 140 to 243 s each on 16 vCPUs (AMD EPYC).", "r²SCAN optical spectrum in VASP, 4 runs (97 to 102 atoms): 489 to 835 s each on 16 vCPUs (AMD EPYC)."]}